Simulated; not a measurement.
{"formula": "BaAl3Br12", "space_group": "R3c", "property": "magnetic ordering temperature, exchange couplings and magnons", "method": {"name": "r²SCAN linear response, with a classical Monte Carlo", "program": "The DFT code and UppASD 6.0.2"}, "notes": ["These values belong to the calculated collinear order, which may well not be the real one, and another order would have others.", "The spins are turned slightly, with all the electrons free to relax, and the energy is mapped on E = −Σ J e·e over pairs of unit vectors, so a positive J favours parallel spins.", "The Curie–Weiss temperature is much rougher than an ordering temperature, and can have the wrong sign where couplings compete.", "A coupling's neighbours are the number of such pairs that an atom of its first site has, on average.", "An element's sites are numbered as they come in the structure.", "The remaining notes are on the crystal's structure and ground state.", "Without a U, r²SCAN+rVV10 can turn an insulating oxide or halide with moments into a metal.", "r²SCAN+rVV10 can give a metal moments that are too large, or that the real one lacks, and can choose the wrong order."], "caution": "Some of these results are doubtful; see the notes after them.", "structure": {"cell": {"a": 11.463, "c": 33.781}, "sites": [["Ba", "6a", 0, 0, 0], ["Al", "18b", 0.0118, 0.3788, 0.2781], ["Br", "18b", 0.0437, 0.5255, 0.9526], ["Br", "18b", 0.0712, 0.5403, 0.7262], ["Br", "18b", 0.1183, 0.242, 0.9325], ["Br", "18b", 0.1718, 0.3175, 0.1681]], "relaxed_in": "r²SCAN+rVV10", "starting_structure": "a calculated one from the Alexandria database"}, "values": {"curie_temperature_K": 21, "mean_field_temperature_K": 35, "curie_weiss_temperature_K": 32, "model_keeps_the_order": true, "magnon_bandwidth_meV": 205, "spin_wave_stiffness_meV_Å2": 334, "exchange_stiffness_pJ_per_m": 0.2, "mean_spins_with_what_they_induce_μB": {"Br1": 0.2, "Br4": 0.12}, "chief_couplings": [{"pair": "Br1–Br4", "distance_Å": 3.76, "neighbours": 1, "J_meV": 3.75}, {"pair": "Br1–Br4", "distance_Å": 3.95, "neighbours": 1, "J_meV": 1.88}, {"pair": "Br1–Br4", "distance_Å": 3.99, "neighbours": 1, "J_meV": 1.33}, {"pair": "Br1–Br4", "distance_Å": 7.46, "neighbours": 1, "J_meV": 0.32}, {"pair": "Br1–Br1", "distance_Å": 4.98, "neighbours": 2, "J_meV": 0.34}, {"pair": "Br4–Br4", "distance_Å": 5.47, "neighbours": 2, "J_meV": 0.22}, {"pair": "Br4–Br4", "distance_Å": 6.54, "neighbours": 2, "J_meV": 0.53}, {"pair": "Br4–Br4", "distance_Å": 6.54, "neighbours": 2, "J_meV": -0.03}]}, "ground_state": {"method": "r²SCAN+rVV10", "program": "dft", "energy_above_hull_meV_per_atom": 83, "magnetic_order": "ferromagnetic", "kind_of_order_is_decided_in_this_method": false}, "notes_on_the_results": {"notes": ["No d or f shell in it has a moment of over 0.25 μB, so the model takes the atoms with the largest moments for its spins. Such moments needn't act as rigid spins, so its temperatures may be far off.", "An oxide or a halide without a gap is often a false metal, whose couplings can be far from the real crystal's.", "In this calculation it is a metal.", "All of one atom's couplings add up to: Br1 +9.36, Br4 +8.65 meV. The model fades them out between 12 and 24 Å, and each sum is of the faded ones, though the chief couplings are given whole.", "In the model this order is stable against every small turn, so no spiral, canting or other order lies lower.", "Moments this small change their size as they turn, which the model leaves out, so the temperatures may be wrong by a factor of two or more.", "The magnons are from linear spin-wave theory without anisotropy. Their stiffness is the geometric mean of three principal values that run from 310 to 400 meV Å². The higher magnons would be broadened by the electrons' spin flips. The model holds these small moments at a fixed size, so its magnons may be far off.", "The response is on a k-mesh of 108 points, with a smearing of 0.1 eV.", "A metal's distant couplings converge slowly. In our test on 142 metals of up to 16 atoms, by the force theorem, a k-mesh 1.5 times as fine, with the couplings faded out by 36 Å, changed the mean-field temperature by a median 1%. It changed those stiffnesses and magnon speeds that we would give as values by a median 3%, and one in ten by over 14%, and it reversed the order's stability against small turns in 9 of the metals.", "The remaining notes are on the crystal's structure and ground state.", "The crystal's relaxation moved far from the starting structure.", "The magnetic order is undecided, since a rougher run with opposed spins, which are slight within the atomic spheres, ended near or below parallel spins and wasn't followed up.", "The ground state's Fermi level lies less than 0.1 eV below a gap of about 5.2 eV, with 2 holes between them for every 32 atoms."]}, "run_times": {"this_property": ["r²SCAN single point (32 atoms, 16 k-points, spin-polarised, light settings): 16 s on 16 vCPUs (Intel Xeon).", "r²SCAN single point with exchange couplings (32 atoms, 108 k-points, spin-polarised): 26 min on 16 vCPUs (Intel Xeon).", "UppASD, classical Heisenberg Monte Carlo temperature scan with the model's ground state and spin waves (12 spins and 3,270 couplings per cell, supercells of some thousands of spins): 3.1 min on 2 vCPUs (AMD EPYC).", "Together these used 7.2 vCPU-hours."]}}